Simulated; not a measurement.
{"step": "Rh(CH3NC(CH3)NCH2)* → Rh* + CH3NC(CH3)NCH2*", "face": "Rh(111)", "about": "Part of a network of reactions for the thermal atomic layer deposition of Rh on itself. The slab was cut from the crystal at rev-vdW-DF2's lattice (a = 3.811 Å), and is 6.6 Å thick, with its lowest 50% of atoms held. In rev-vdW-DF2's tests of this slab with Cl, CO and an adatom, a finer k-mesh than the energies' moved an energy of adsorption by up to 0.01 eV (0.6%), a wider cell (where the site was the same) by 0.04 eV (2.1%), and more held layers by 0.06 eV (3.0%), where the percentages are of those energies' mean size. The clean slab has no moment in rev-vdW-DF2, but r²SCAN+rVV10 has a magnetic state that is 3 meV an atom lower, which isn't used.", "method": "Plane-wave PAW DFT in our DFT code. rev-vdW-DF2 made the structures and vibrations, from starts that learned potentials proposed, and r²SCAN+rVV10, optB88-vdW and RPBE are single points on those structures. optB88-vdW is close kin to rev-vdW-DF2, so their agreement shows little, and RPBE has no dispersion, so it binds large fragments too weakly. A star marks what is adsorbed. Each fragment is alone in its cell on a clean face, where a film that grows is crowded and rough. Energies are electronic, with no zero-point energy unless they say so. The slab is Rh64, with its lowest 32 atoms held, in a cell of 1.01 nm² by 25 Å, with a dipole correction. Its k-mesh is 2×2 shifted for structures and 3×3 shifted for energies, which are extrapolated from a Gaussian smearing of 0.2 eV. Each energy had a search for lower electronic states. rev-vdW-DF2's also tested for a magnet, and the other methods have spin only where it found one. Wavenumbers are with the slab held still, so by the reduced mass the stretch of a bond to one of its atoms is too low, by up to about half where that atom is much the lighter. Reactants and products are each at their lowest found, and apart, from runs that aren't among those timed here. Atoms count as bonded within 1.22 times the sum of their covalent radii plus 0.1 Å, and hollows of different stacking aren't told apart.", "search": "The learned potential PET-MAD began 32 scans, and refined the lowest, which it also tried at 24 other places. Another learned potential climbed from 32 copies of the lowest tops. DFT tried 3 of the lowest paths, and a lower one may exist. Moves between sites and conformers are taken to be faster than the step. One calculator jumped between all these structures, which is the likely cause of any warning on its trajectory's energy.", "known_errors": ["Against 15 barriers of small molecules on Ru, Rh, Ir and NiAl, derived from measurements (three are those of functionals that match molecular beams, one of them RPBE), the mean absolute error was 0.41 eV (46% of the mean size) in rev-vdW-DF2, 0.50 (55%) in r²SCAN+rVV10, 0.35 (39%) in optB88-vdW and 0.16 (18%) in RPBE. On average rev-vdW-DF2 put the 7 from the gas 0.56 eV (77%) too low, the 5 splittings on the surface 0.29 eV (31%) too low and the 3 recombinations 0.28 eV (22%) too high. In rev-vdW-DF2, 29 differences between them of over 0.2 eV (0.87 on average) were 58% off, and 86% had the right sign. So rev-vdW-DF2 missed our pass mark (0.2 eV and 25%, with differences under 50% off and 85% right in sign). RPBE met it. Trends between faces are barely tested. No measured case had a halogen, a precursor or a large ligand, or was on Mo or a silicide.", "In all 26 whole reactions that were checked against tabulated enthalpies (of metal halides, carbonyls and RuO₄), all four methods put the way from the gaseous precursor to the film too far uphill, by a mean 1.6 to 1.9 eV a molecule (47% to 57% of the mean size). Their spread doesn't show this error, and how it's shared among the steps is unknown.", "A random 162 steps were searched again on PET-MAD alone, about three times as hard and from another seed. In rev-vdW-DF2 its top was over 0.1 eV lower (about 14% of a typical barrier) in 24, and that much higher in 11. Only 10 of the lower ones were converged saddles that lead to the products, and those were at most 0.5 eV lower.", "As a test of the program alone, VASP made r²SCAN+rVV10 single points on the same structures for 1099 steps of smaller fragments without spin. Its barriers differed from our DFT code's by a mean 0.004 eV (0.6% of their mean size), and by at most 0.03."], "outcome": "The top is a saddle that was converged on DFT's forces, with a negative curvature along its mode. DFT relaxations from its two sides gave the structures before and after it. Those could stop at 0.05 eV/Å, so either may be a shelf and no true minimum.", "top_above_the_reactants_eV": {"rev-vdW-DF2": 0.32, "r²SCAN+rVV10": 0.35, "optB88-vdW": 0.27, "RPBE": 0.26, "range": "0.09 eV, 30% of their mean size (0.08 eV without RPBE)"}, "reaction_energy_eV": {"rev-vdW-DF2": 0.02, "r²SCAN+rVV10": 0.07, "optB88-vdW": -0.04, "RPBE": -0.2, "range": "0.27 eV, of values near zero (0.11 eV without RPBE)", "signs": "differ"}, "rates": {"about": "By transition-state theory, at kT/h over the highest in free energy of the top and the two sides, with no tunnelling, diffusion or count of equivalent paths. Where two fragments meet, a constant is per site, and is to be multiplied by both coverages. The adsorbate's atoms vibrate harmonically on a rigid slab, with imaginary modes and those under 50 cm⁻¹ raised to that, which understates the entropy of what is loosely bound.", "°C": [200, 300, 400], "forward": {"rev-vdW-DF2_zero_point_change_to_the_top_eV": -0.01, "rev-vdW-DF2_prefactor_over_the_top_at_300_°C_per_s": "1.9e+13", "log10_rate_constant_per_s": {"rev-vdW-DF2": [10.0, 10.6, 11.0], "r²SCAN+rVV10": [9.6, 10.3, 10.8], "optB88-vdW": [10.5, 11.1, 11.4], "RPBE": [10.6, 11.1, 11.4], "range": [1.0, 0.8, 0.6], "range_without_RPBE": [0.9, 0.8, 0.6]}}, "backward": {"rev-vdW-DF2_zero_point_change_to_the_top_eV": -0.02, "rev-vdW-DF2_prefactor_over_the_top_at_300_°C_per_s": "1.5e+12", "log10_rate_constant_per_s": {"rev-vdW-DF2": [9.3, 9.8, 10.2], "r²SCAN+rVV10": [9.4, 9.9, 10.3], "optB88-vdW": [9.2, 9.7, 10.1], "RPBE": [7.5, 8.3, 8.9], "range": [1.9, 1.6, 1.4], "range_without_RPBE": [0.2, 0.2, 0.2]}}}, "in_rev-vdW-DF2": {"apart": {"Rh(CH3NC(CH3)NCH2)*": "Rh to 3 Rh; C to 1 Rh; N to 2 Rh; N to 1 Rh", "Rh*": "Rh to 3 Rh", "CH3NC(CH3)NCH2*": "C to 1 Rh; N to 2 Rh; N to 1 Rh"}, "along_the_path": {"before": {"eV_against_the_top_on_the_structures_mesh": -0.3, "parting_Rh1–N11_Å": 2.13, "bonded": "Rh to 3 Rh; C to 1 Rh; N to 2 Rh; N to 1 Rh"}, "top": {"eV_against_the_top_on_the_structures_mesh": 0.0, "parting_Rh1–N11_Å": 2.91, "bonded": "Rh to 3 Rh; C to 1 Rh; N to 2 Rh; N to 1 Rh"}, "after": {"eV_against_the_top_on_the_structures_mesh": -0.23, "parting_Rh1–N11_Å": 4.17, "bonded": "Rh to 3 Rh; C to 1 Rh; N to 2 Rh; N to 1 Rh"}}, "at_the_top": {"bonds_to_the_slab_Å": {"Rh1–Rh(s)": [2.44, 2.49, 2.56], "C2–Rh(s)": [2.08], "N5–Rh(s)": [2.11, 2.12], "N11–Rh(s)": [2.05]}, "own_bonds_Å": {"C2–N5": 1.45, "N5–C6": 1.4, "C6–C7": 1.5, "C6–N11": 1.33, "N11–C12": 1.46}, "bader_charge_e": -0.39, "bader_charges_e": {"Rh1": -0.0, "C2": 0.21, "N5": -1.0, "C6": 0.89, "C7": 0.02, "N11": -1.05, "C12": 0.33}, "work_function_eV": {"clean": 5.43, "with_it": 3.88}, "d_band_centre_of_the_bonded_atoms_when_clean_eV": -1.77, "largest_move_of_a_slab_atom_Å": 0.14, "wavenumbers_cm-1": "63i 56 84 96 110 114 146 172 185 228 240 284 322 382 440 495 535 620 665 783 914 982 1001 1038 1077 1105 1112 1130 1243 1347 1368 1393 1407 1411 1423 1445 1472 2901 2910 2931 2954 2978 3005 3019 3058", "structure_Å": "Rh1 0.00 0.00 1.93; C2 -3.61 -1.17 2.02; H3 -3.43 -0.21 2.54; H4 -4.34 -1.80 2.55; N5 -2.39 -1.88 1.69; C6 -1.40 -2.20 2.61; C7 -1.72 -2.06 4.08; H8 -0.83 -1.83 4.67; H9 -2.45 -1.26 4.23; H10 -2.15 -3.00 4.46; N11 -0.36 -2.88 2.15; C12 0.64 -3.47 3.03; H13 1.65 -3.20 2.67; H14 0.53 -3.16 4.08; H15 0.56 -4.57 2.97; Rh(s) -1.58 -0.80 0.07; Rh(s) 1.24 -0.83 0.00; Rh(s) -0.21 1.62 0.05; Rh(s) -4.27 -0.78 0.09; Rh(s) -2.88 -3.15 0.06; Rh(s) -0.16 -3.15 0.13"}}, "run_times": ["a search for a fragment's poses with the learned potential PET-MAD (79 atoms): 803 s on 16 vCPUs (AMD EPYC).", "a search for a step's saddles with the learned potential PET-MAD (79 atoms): 1,357 s on 16 vCPUs (Intel Xeon).", "rev-vdW-DF2 search for a saddle and its ends in our DFT code, with the learned potential PET-MAD choosing the steps (79 atoms): 1,073 s on 16 vCPUs (AMD EPYC).", "rev-vdW-DF2 relaxation of a slab in our DFT code (64 atoms): 27 s on 16 vCPUs (AMD EPYC).", "rev-vdW-DF2 single point on a slab in our DFT code, with a search for lower electronic states, 3 runs (64 to 79 atoms): 18 to 702 s each on 16 vCPUs (AMD EPYC, Intel Xeon).", "r²SCAN+rVV10 single point on a slab in our DFT code, with a search for lower electronic states, 2 runs (64 to 79 atoms): 101 to 412 s each on 16 vCPUs (AMD EPYC).", "optB88-vdW single point on a slab in our DFT code, with a search for lower electronic states, 2 runs (64 to 79 atoms): 40 to 56 s each on 16 vCPUs (AMD EPYC).", "RPBE single point on a slab in our DFT code, with a search for lower electronic states, 2 runs (64 to 79 atoms): 29 to 49 s each on 16 vCPUs (AMD EPYC).", "searches for saddles and their ends with a learned potential, and not DFT (79 atoms): 8 s on one shared H100.", "rev-vdW-DF2 force constants of an adsorbate by finite differences in our DFT code, 3 runs (79 atoms): 647 to 1,354 s each on 16 vCPUs (Intel Xeon)."]}